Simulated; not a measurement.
{"formula": "Pt2PdGa", "space_group": "Fmmm", "property": "relaxed structure and formation energy", "method": {"name": "r²SCAN", "program": "our DFT code", "known_error": "On alloys and other crystals with few anions or none in our tests, it missed measured formation enthalpies by 0.05 eV per atom and volumes by 1.5% on average. Its competing phases and elements may have used one too. Put on one zero, their energies agreed within 0.13 meV per atom in nine of ten, but about one magnetic run in fifty ended in another state."}, "notes": ["A learned potential took the relaxation's first steps, and DFT finished it. No distortion of lower symmetry was looked for, except any that an order of spins or orbitals brings, so the crystal may be unstable against one.", "The values with spin–orbit coupling rest on a further run, with no atom moved. All the others leave it out. In our tests on six compounds, our DFT code and VASP differed by 0.01 eV per atom on average in the coupling's effect on the formation energy.", "The hull is built from a list of measured and predicted phases of these elements, in the same method. Most of those were relaxed by a learned potential and then loosely by DFT, which in a few left the potential's cell as it was.", "In our tests the cohesive energies of 22 transition metals missed by 0.4 eV per atom on average, and a compound carries its elements' errors in proportion.", "The states at the Fermi level are averaged over about 0.1 eV.", "A label such as Pt1 counts that element's sites, in the structure's order.", "The formation energy is relative to fcc Pt, fcc Pd (ferromagnetic in r²SCAN, unlike the real metal; the moments lower that metal by about 10 meV per Pd atom) and α-Ga.", "Our list of phases has no other structure of this formula, so none was compared."], "values": {"formation_energy_eV_per_atom": -0.487, "energy_above_hull_meV_per_atom": 2, "cohesive_energy_eV_per_atom": 5.06, "band_gap_eV": 0.0, "states_at_fermi_level_per_eV_per_atom": 0.57, "unenhanced_sommerfeld_coefficient_mJ_per_K2_per_mol_of_atoms": 1.34, "density_g_per_cm3": 15.8, "volume_Å3_per_atom": 14.88, "magnetic_order": "none", "formation_energy_with_spin_orbit_eV_per_atom": -0.464, "band_gap_with_spin_orbit_eV": 0.0, "states_at_fermi_level_with_spin_orbit_per_eV_per_atom": 0.6, "dimensions_of_bonding": 3, "is_polar": false, "nearest_neighbours_Å": {"Pd–Ga": 2.53, "Pt–Ga": 2.53}, "neighbours": {"Pt1": "4 Ga at 2.73 Å, 4 Pt at 2.79 Å and 4 Pd at 2.82 Å [distorted cuboctahedron]", "Pt2": "4 Ga (2 at 2.53 and 2 at 3.08 Å), 4 Pd (2 at 2.77 and 2 at 2.80 Å) and 4 Pt at 2.79 Å", "Pd": "4 Ga (2 at 2.53 and 2 at 3.03 Å), 8 Pt (2 at 2.77, 2 at 2.80 and 4 at 2.82 Å) and 1 Pd at 3.03 Å", "Ga": "8 Pt (2 at 2.53, 4 at 2.73 and 2 at 3.08 Å) and 4 Pd (2 at 2.53 and 2 at 3.03 Å) [distorted cuboctahedron]"}, "shortest_distances_of_other_pairs_Å": {"Ga–Ga": 3.82}, "lowest_mixture_of_other_formulas": [{"formula": "Pt3Ga", "space_group": "P4/mbm", "share_of_atoms": 0.636, "formation_energy_eV_per_atom": -0.48, "structure_is_from": "the Materials Project"}, {"formula": "Pd13Ga5", "space_group": "C2/m", "share_of_atoms": 0.327, "formation_energy_eV_per_atom": -0.558, "structure_is_from": "the Materials Project"}, {"formula": "Pd3Pt5", "space_group": "R-3m", "share_of_atoms": 0.036, "formation_energy_eV_per_atom": -0.036, "structure_is_from": "Alexandria"}], "energy_above_that_mixture_meV_per_atom": 2}, "structure": {"cell": {"a": 7.638, "b": 7.8, "c": 7.992}, "sites": [["Pt", "8f", 0.25, 0.25, 0.25], ["Pt", "8h", 0, 0.2034, 0], ["Pd", "8g", 0.3014, 0, 0], ["Ga", "8i", 0, 0, 0.2464]], "relaxed_in": "r²SCAN", "before_relaxation": {"source": "a calculated one from the Alexandria database", "space_group": "Fmmm", "cell": {"a": 7.716, "b": 7.854, "c": 8.07}, "sites": [["Pt", "8f", 0.25, 0.25, 0.25], ["Pt", "8h", 0, 0.2047, 0], ["Pd", "8g", 0.2987, 0, 0], ["Ga", "8i", 0, 0, 0.247]]}}, "notes_on_the_results": {"notes": ["The relaxed crystal is itself among the listed phases, one from Alexandria.", "No lower state came from starting with parallel or opposed spins."]}, "run_times": {"relaxation_and_ground_state": ["The learned potential PET-MAD, first guess at the structure, which DFT may not use (8 atoms): 18 s on 4 vCPUs (AMD EPYC).", "Our DFT code, r²SCAN single point, 10 runs (8 atoms): from 6 s (75 k-points, spin-polarised) to 25 s (7×7×7 k-mesh, spin-polarised, light settings) on 4 vCPUs (AMD EPYC), summing to 2.6 min.", "Our DFT code, r²SCAN single point, 4 runs (16 atoms, 150 k-points, spin-polarised, light settings): 13 to 15 s each on 16 vCPUs (AMD EPYC), summing to 55 s.", "Our DFT code, r²SCAN relaxation (8 atoms, 7×7×7 k-mesh, 6 steps): 10 s on 16 vCPUs (AMD EPYC).", "Our DFT code, r²SCAN single point with band energies (8 atoms, 7×7×7 k-mesh, bands at 280 k-points): 10 s on 16 vCPUs (AMD EPYC).", "Our DFT code, r²SCAN single point with density of states (8 atoms, 6×6×6 k-mesh, 12×12×12 k-mesh for the density of states): 10 s on 16 vCPUs (AMD EPYC).", "Our DFT code, r²SCAN+SOC single point with density of states (8 atoms, 6×6×6 k-mesh, 12×12×12 k-mesh for the density of states): 32 s on 16 vCPUs (AMD EPYC).", "Together these used 43 vCPU-minutes."]}}